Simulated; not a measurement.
{"formula": "Li2Ti6O13", "space_group": "C2/m", "property": "lattice thermal conductivity", "of": {"temperature_K": 600}, "method": {"name": "the phonons' Boltzmann equation with three-phonon, four-phonon and isotope scattering, and wave-like tunnelling between branches, on forces from r²SCAN", "program": "The DFT code, phono3py 4.13 and FourPhonon 1.3, with our own scripts for the force constants", "known_error": "In our tests near 300 K, some in PBEsol, crystals that were too anharmonic for this method or had imaginary modes came out at 0.3 to 4 times the measured value."}, "notes": ["An element's sites are numbered in the order in which the structure lists them.", "Wavevectors q are in the reciprocal axes of the conventional cell.", "The remaining notes are on the crystal's structure and ground state.", "In a wide-gap oxide of Ti, V, Nb, Ta, Mo or W, the gap in r²SCAN is typically 0 to 15% below the measured edge of absorption, by our tests."], "caution": "Some of these results are doubtful; see the notes after them.", "values": {"conductivity_W_per_m_K": null}, "structure": {"cell": {"a": 15.377, "b": 3.743, "c": 9.163, "beta": 99.5}, "sites": [["Li", "4i", 0.049, 0, 0.7527], ["Ti", "4i", 0.115, 0, 0.0939], ["Ti", "4i", 0.167, 0, 0.4354], ["Ti", "4i", 0.2295, 0, 0.7711], ["O", "2a", 0, 0, 0], ["O", "4i", 0.0736, 0, 0.2879], ["O", "4i", 0.1292, 0, 0.6129], ["O", "4i", 0.1584, 0, 0.9049], ["O", "4i", 0.2389, 0, 0.2432], ["O", "4i", 0.2958, 0, 0.5725], ["O", "4i", 0.3531, 0, 0.8878]], "relaxed_in": "r²SCAN", "starting_structure": "a measured one from the Crystallography Open Database"}, "ground_state": {"method": "r²SCAN", "program": "dft", "energy_above_hull_meV_per_atom": 27, "magnetic_order": "none"}, "notes_on_the_results": {"notes": ["The conductivity isn't settled, since at 600 K the calculated widths of its phonons are on average 8.6% of their frequencies, and we trust this perturbation theory only up to 8%. The fitted force constants give no imaginary phonon.", "The solution itself came to 2.91 W/(m K), as a mean over directions. That and the figures below may be far off, and count as no values. In our tests, crystals that were too anharmonic mostly came out at 0.4 to 0.9 times their measured conductivities, but CuI at 4 times. The force constants were fitted to the forces in 70 randomly displaced supercells, with Born charges found by perturbation theory with r²SCAN.", "By direction, the solution came to 2.13 W/(m K) along a, 3.35 along b and 3.18 along c, and its principal values are 2.12, 3.25 and 3.35. The lowest lies 4° from a.", "The heat capacity is 3.06 MJ/(m³ K). In displacements as large as classical thermal motion's, the cubic forces are 20% of the harmonic ones. The strongest bonds set that figure, which says little of a loosely held atom. Over all the modes, most of which carry little heat, the phonons' widths are on average 8.6% of their frequencies. Four-phonon collisions make 23% of the scattering of those that carry the heat.", "Half of the heat is carried by phonons below 71 cm⁻¹, and nine tenths below 312, in a spectrum that reaches 975. Half is carried by free paths of over 8.8 nm, in modes that hold 0.68% of the heat capacity. Half is carried by phonons that are faster than 3.7 km/s, and half by those that live longer than 1.9 ps. These medians follow whichever modes still carry the heat, so more scattering can raise them.", "By frequency, in steps of 50 cm⁻¹ from zero, the shares of the heat are 28, 34, 12, 7, 4, 4, 3, 2 and 1%, with 5% above 450. By branch, counted from the lowest at each wavevector, the first 6 carry 24, 30, 13, 4, 2 and 1%, and the other 57 together 27%.", "These are the 8 modes with the largest shares of the heat on this mesh of 330 wavevectors, each with its number of equivalent wavevectors, its frequency, speed and lifetime, and their joint share: branch 2 at q = (0, 0, 1/5), ×2, 31 cm⁻¹, 4.1 km/s, 33 ps, 5.4%; branch 2 at q = (0, 1/11, 0), ×2, 33 cm⁻¹, 4.0 km/s, 24 ps, 4.2%; branch 3 at q = (0, 0, 1/5), ×2, 70 cm⁻¹, 8.9 km/s, 4.1 ps, 3.1%; branch 2 at q = (1/3, 0, 0), ×2, 30 cm⁻¹, 4.2 km/s, 17 ps, 2.8%; branch 1 at q = (1/3, 0, −1/5), ×2, 28 cm⁻¹, 3.7 km/s, 17 ps, 2.1%; branch 1 at q = (0, 1/11, 0), ×2, 8 cm⁻¹, 3.1 km/s, 19 ps, 2.1%; branch 3 at q = (1/3, 0, 0), ×2, 58 cm⁻¹, 7.7 km/s, 3.5 ps, 2.0%; branch 2 at q = (1/3, 1/11, 0), ×4, 47 cm⁻¹, 4.5 km/s, 4.3 ps, 1.6%. The modes nearest Γ also stand for the longer waves that the mesh misses, so their shares, and those of the lowest frequencies, depend on the mesh. The four-phonon rates are sampled at random, so the lifetime and share of a mode that is scattered mostly that way can be far off.", "It would be 23% higher without four-phonon scattering, the same with one isotope of each element, and 1% lower by relaxation times, which treat every collision as resisting the flow. Tunnelling between modes gives 39% of it, or 1.1 W/(m K), which is left out of the shares of the heat above. Our own correction for the longest sound waves, which phono3py's mesh samples poorly, gives 10% of the conductivity. In grains of 100 nm, whose walls scatter every phonon, it is 2.60 W/(m K), or 89% as much. That includes 1.1 W/(m K) of tunnelling, which was calculated again with the walls' scattering added to the modes' widths. Of the heat in those grains, tunnelling aside, half is carried below 88 cm⁻¹ and nine tenths below 341, and the lowest three branches carry 60%. With tunnelling, the conductivity within such a grain is 1.96 W/(m K) along a, 3.05 along b and 2.77 along c. Tunnelling isn't calculated again for the mean values without four-phonon scattering and with one isotope of each element, but is held at 1.1 W/(m K).", "By the fitted force constants, the lowest optical mode at Γ is 113 cm⁻¹, moving the atoms mostly along b, with 84% of its kinetic energy on Li and 12% on Ti (10% on Ti1); and the lowest mode of the waves that double the cell, at the zone-boundary point q = (1, 0, 0), is 25 cm⁻¹, moving the atoms mostly along b, with 57% of its kinetic energy on Ti (23% on Ti2 and 21% on Ti3) and 42% on O. Under 40 cm⁻¹ the fit can be off by tens of cm⁻¹, and can hide a weak instability. A mode can be low because its atoms are heavy, so these shares needn't show which atom is held most loosely.", "At 600 K its phonons are strongly damped. Heat then also shifts their frequencies, which is left out, and can change the value by a third or more.", "A separate calculation of its harmonic spectrum, by frozen waves, found no imaginary mode at its own wavevectors."]}, "run_times": {"this_property": ["Drawing of randomly displaced supercells: 2 s on 4 vCPUs (AMD EPYC).", "r²SCAN single point, 74 runs: from 8 s (105 atoms, 2 k-points) to 25 s (105 atoms, 8 k-points) on 16 vCPUs, summing to 16 min.", "r²SCAN DFPT permittivity and Born charges with their ground state (21 atoms, 36 k-points, further k-points of its own for the field's response): 22 s on 16 vCPUs (AMD EPYC).", "phono3py and FourPhonon, phonon Boltzmann transport with three-phonon scattering and randomly sampled four-phonon processes, after a fit of force constants to given forces (21 atoms, 330 three-phonon q-points): 8.1 min on 16 vCPUs (AMD EPYC).", "Together these used 6.6 vCPU-hours."]}}